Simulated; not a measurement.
{"film": "Ir", "face": "Ir(111)", "precursor": "Ir(acac)3", "co_reactants": ["O2", "NH3"], "abbreviations": {"Hacac": "acetylacetone (enol), C5H8O2", "acac": "acetylacetonate, C5H7O2"}, "about": "A calculated cycle of thermal atomic layer deposition (ALD), in growth on one face of the film itself, so it says nothing of nucleation on another material. Its values are calculated, and use a measurement only where they say so. The precursor and the process may never have been tried, and volatility wasn't calculated. * marks an adsorbed species, (g) a gas and (s) a solid. Formulas show which atoms are joined, and no multiple bonds.", "caveat": "In rev-vdW-DF2's tests of this slab with Cl, CO and an adatom, a finer k-mesh than the energies' moved an energy of adsorption by up to 0.02 eV (1.0%), a wider cell (where the site was the same) by 0.05 eV (2.3%), and more held layers by 0.06 eV (2.9%), where the percentages are of those energies' mean size.", "series": ["Thermal ALD on Ir(111) with O2 and then NH3, in which the metal's precursor changes", "Thermal ALD on Ir(111) from Ir(acac)3, in which the co-reactant changes", "Thermal ALD from Ir(acac)3 and O2 and then NH3, in which the film or its face changes"], "conditions": "Ir(acac)3 at 10 Pa for 2 s, then O2 at 100 Pa for 10 s, then NH3 at 100 Pa for 10 s, each followed by 5 s in vacuum.", "method": {"slab": "The slab was cut from the crystal at rev-vdW-DF2's lattice (a = 3.859 Å), and is 11.1 Å thick, with its lowest 67% of atoms held.", "dft": "Plane-wave PAW DFT in our DFT code. Each adsorbed fragment and each step was calculated alone on a slab about 11 to 14 Å wide. Learned potentials proposed poses and paths, and rev-vdW-DF2 gave the structures and the adsorbates' harmonic vibrations. r²SCAN+rVV10, optB88-vdW and RPBE are single points on those. optB88-vdW is close kin to rev-vdW-DF2, so their agreement shows little. RPBE has no dispersion, and can leave a molecule unbound on those structures, which acts as a false barrier to its landing, so its kinetics means little for bulky precursors.", "network": "The steps were listed by rule: the loss of each ligand, the scissions of small fragments, chosen transfers of H and of ligands, and the ways to volatile products. A step outside that list may be faster. A metal complex or silane that any of our cycles doses is taken only in the pose in which it lands, even where a step makes it on the face. Some have a form that is lower by 0.2 to about 2 eV, so such a step can be far too slow. A larger ligand breaks down only by the one or two routes that a rough search with the learned potential PET-MAD found easiest, and takes H in one order. That choice matters: for one Ru precursor, adding other cycles' carbon fragments cut the growth 7 to 600 times, and the precursor's own deposition thousands of times.", "rates": "Harmonic transition-state theory, on the adsorbates' own modes less a saddle's lowest, with those under 50 cm⁻¹ raised to that, and ideal gases with their full entropy. There's no tunnelling, and equivalent paths count once. Diffusion and a molecule's landing in its adsorbed state are assumed to have no barrier. An atom joins or leaves a solid, with no barrier, as a bare adatom. On a flat face a lone one usually lies well above the solid, so the last ligand may leave more easily at a real step or island. A metal atom can also do so with one of the face's O, as at a kink, and in a further run with one halogen. Either can give etching, which may or may not be real. Where DFT's layers of a compound film's own elements, or of Al or Zn, gather into islands, atoms also pass straight between those and the solids, which can speed etching as well as growth, though a step's values are a lone adatom's. Other atoms first have to leave theirs.", "simulation": "Our own mean-field rate equations, with 15 sites a nm² and nothing fitted to measurements, ran from the clean face for up to 100 cycles. Residues can go on building up for thousands, so even a growth that isn't marked as still changing may later fall, or stop. By-products never return, one with a metal, Si or B but no C or H leaves no faster than its vapour pressure in that functional allows (where it isn't also a reactant, and the calculated solids and 100 Pa of O2 can make it up; RPBE's is often many powers of ten above the others', and can give false etching), and the face keeps its structure. In a cycle, residues stay on top and block the face, and a solid that their chemical potentials favour is only noted. The precursor was also run by itself, on the steps that all its cycles on this face share, and once more with its metal's carbides, nitrides, oxides and phosphides free to grow and one atomic layer of the film within reach. Any carbon of its own can also become graphite, with no barrier, in a third such run, and in no other. In those three its own O, and its N except on a nitride, are crowded as its other fragments are. No other solid has a surface of its own, so the model can miss the growth of an oxide that ends a real window. The cycles ended sooner only where they repeated exactly, or were very slow to integrate. Any others are marked as still changing if their deposit varied by over 5% plus 0.005 atoms a nm² in the last 30, unless they swing. A swing's mean can depend on the time steps. Bare foreign adatoms that are under 1e-20 a site name no solid, unless the face also holds islands of them, or bare carbon chains.", "crowding": "A fragment's binding weakens as in DFT's layers of it, or of one with the same two or more atoms other than H, and steeply beyond the densest, which a small cell can make too sharp for a large ligand. Any other, and NH3, is raised by the layer's spreading pressure times its van der Waals footprint, and if it's volatile by at most its binding. Any attraction in DFT's layers is left out, unless single atoms gather into islands. A gas with a calculated vapour pressure counts as volatile above 1e-4 Pa, a sharp switch that can itself start or stop the growth. Only this cycle's own layers lend their curves, so another cycle on this face may crowd the same fragment differently. A molecule that may lie on top of the layer takes almost no room, so one that evaporates slowly can pile up past a layer. A metal complex's saddle is raised as its reactants are, and any other by the mean of its two sides. There are no hydrogen bonds between unlike species, so NH3 and H2O are hindered too much. In 5678 of our rev-vdW-DF2 calculations of a fragment or a saddle in a layer of another, made after this rule was chosen, the mean rise was 0.52 eV, and 0.80 eV by this rule, whose mean error was 0.50 eV (77% of the rises' mean size). 40% of those layers were of O, CO, Cl or F, and 75% on pure metals. A full layer can jam, since a step's products need their whole size in it, which can give a false lack of growth. Growth can be very sensitive to those sizes: making one residue 7% smaller cut one cycle's a hundredfold, and giving fragments that differ only in H their own sizes, in place of one, moved some onsets by over 200 K, in several functionals alike. The model also assumes that H crowds only H, that bare metal atoms crowd only each other, that a co-reactant's own O, N, halogen, Si, B, Al or Zn species crowd only each other (but for O beside a halide or oxide precursor), and that all the rest crowd each other. In DFT's layers those groups do crowd each other. The assumption stands in for a real layer's defects and for reactions on top of it, so the groups' amounts can add up to more than a real face holds. One further run has a single group. Where a layer was calculated in two cells, and its lone fragment binds more strongly in the wider one than in the narrower, that gain is left out, as is any smaller repulsion."}, "checks_against_measurements": ["This model missed our pass mark against published processes (70% of each outcome right, and temperatures within 50 K, better than guessing their median and 75% in order). So did an earlier version, whose cases guided its changes. It ran at its own doses, on flat faces, and is fitted to no case, but wasn't built blind to any. Growth counted, self-limited or not, at any temperature that the paper tried, unless one foreign solid stayed favoured. The figures are rev-vdW-DF2's. Its new cases are too few for a pass. Of 6 processes that grew the metal, it grew it in 3, but all of those are just old cases with one more dose. In 6 that grew an oxide or a nitride, it grew no metal, but nothing else either. For 7 precursors, its temperatures of decomposition were a mean 219 K from the published ones (42% of the absolute temperature; +162 K with its sign), or 120 K (23%; +40 K) if their carbon can become graphite, against 85 K for guessing their median. Many of the published ones are only upper bounds, and one is disputed. On the old cases, which are no test of the changes, it grew the metal in 19 of the 24 that did (RPBE in 4, and rev-vdW-DF2 in 2 if every adsorbate crowds every other), and wrongly in 3 of the 11 that didn't. It was off by 78 K (16%; +58 K) in 18 lowest reported temperatures of growth, against 47 K for guessing, and by 267 K (50%; +255 K) in 8 of decomposition, or 126 K (24%; +37 K) with graphite, against 86 K. Temperatures outside 50 to 650 °C count as those ends, and without graphite 9 of the 15 precursors didn't decompose below 650 °C. Most of the processes that grew the metal burn the ligands of Ru, Rh or Ir, and none confirms the model's growth from a chloride, or of a silicide or an aluminide.", "Against the tabulated enthalpies of 26 whole reactions of 12 precursors (halides, carbonyls and RuO₄), for each molecule of precursor, the mean absolute error was 1.57 eV (47% of the mean size) in rev-vdW-DF2, 1.59 (47%) in r²SCAN+rVV10, 1.94 (57%) in optB88-vdW and 1.76 (52%) in RPBE. Every one was too far uphill in every method, so the methods' spread doesn't show this error. VASP repeated three of them in all but RPBE, and was a further 0.05 to 0.36 eV uphill (2% to 13% of the error). In rev-vdW-DF2, 93 differences between them of over 0.3 eV (5.1 on average) were 15% off, and 95% had the right sign. So rev-vdW-DF2 missed our pass mark (0.5 eV and 15%). For 3 that burn two precursors' ligands, the mean absolute error was 5.53 eV (8.9% of the mean size) in rev-vdW-DF2, 4.46 (7.1%) in r²SCAN+rVV10, 5.67 (9.1%) in optB88-vdW and 4.88 (7.8%) in RPBE. So rev-vdW-DF2 missed our pass mark (the same).", "Against 15 barriers of small molecules on Ru, Rh, Ir and NiAl, derived from measurements (three are those of functionals that match molecular beams, one of them RPBE), the mean absolute error was 0.41 eV (46% of the mean size) in rev-vdW-DF2, 0.50 (55%) in r²SCAN+rVV10, 0.35 (39%) in optB88-vdW and 0.16 (18%) in RPBE. On average rev-vdW-DF2 put the 7 from the gas 0.56 eV (77%) too low, the 5 splittings on the surface 0.29 eV (31%) too low and the 3 recombinations 0.28 eV (22%) too high. In rev-vdW-DF2, 29 differences between them of over 0.2 eV (0.87 on average) were 58% off, and 86% had the right sign. So rev-vdW-DF2 missed our pass mark (0.2 eV and 25%, with differences under 50% off and 85% right in sign). RPBE met it. Trends between faces are barely tested. No measured case had a halogen, a precursor or a large ligand, or was on Mo or a silicide.", "Against 9 binding energies of H, O and small molecules on Ru, Rh and Ir, derived from measurements, the mean absolute error was 0.33 eV (29% of the mean size) in rev-vdW-DF2, 0.49 (43%) in r²SCAN+rVV10, 0.33 (29%) in optB88-vdW and 0.29 (25%) in RPBE. In rev-vdW-DF2, all of them were too strong. RPBE's error is mostly that of NH₃ and two alkanes, which it binds too weakly or not at all. In rev-vdW-DF2, 7 differences between them of over 0.2 eV (0.61 on average) were 25% off, and 100% had the right sign. So rev-vdW-DF2 missed our pass mark (0.2 eV and 25%, with differences under 50% off and 85% right in sign). Trends between faces are barely tested. No measured case had a halogen, a precursor or a large ligand, or was on Mo or a compound."], "this_network": {"fragments": 73, "steps": {"with a saddle": 143, "with an estimated top": 4, "left out for want of a value": 1}, "layers": 17, "left_out": ["CH3CH* + O* → CH3C* + OH*"]}, "how_steps_are_given": "Each functional's list is the reaction energy and the barrier (electronic, in eV), and log10 of the rate constant per second at 200, 300 and 400 °C. All are for the bare face, and count from reactants that lie apart, so crowding changes them. A rate is the constant times each reactant's coverage, and a landing's is for one site at its dose's pressure. The bonds and the prefactor are rev-vdW-DF2's, and the prefactor goes with the electronic barrier at 300 °C. The lists of fastest steps rank only scissions, chosen transfers and desorption, and not additions or most other reverse steps, which may be faster.", "cycle": {"simulation": "rev-vdW-DF2's at 250 °C", "outcome": "self-limited growth", "its last cycle's balance for each Ir atom, to two figures, without traces but with side reactions, which an endless supply of gas can make huge": "Ir(acac)3(g) + 18 O2(g) + 9.5 NH3(g) → Ir(s) + 8 CO2(g) + 1.2 HCN(g) + 5.8 CO(g) + 6.9 H2(g) + 3 N2(g) + 2.4 NO(g) + 17 H2O(g)", "route": "One closed route along that cycle's net flows, for one unit of Ir. Others run beside it, so its net reaction needn't be the balance. On balance this route takes up no NH3.", "net": {"reaction": "Ir(acac)3(g) + 45/4 O2(g) → Ir(s) + 9 CO2(g) + 6 CO(g) + 6 H2(g) + 9/2 H2O(g)", "electronic energy, and free energy at 200, 300 and 400 °C with each gas at 1 bar, in eV": {"rev-vdW-DF2": [-37.49, -47.66, -49.49, -51.33], "r²SCAN+rVV10": [-35.87, -46.04, -47.87, -49.71], "optB88-vdW": [-37.7, -47.88, -49.7, -51.54], "RPBE": [-38.85, -49.03, -50.85, -52.69]}, "agreement": "The functionals agree on the sign at 300 °C, where they differ by up to 2.98 eV, or 6% of its mean size.", "by_other_methods": {"about": "Enthalpy at 298 K, partly from measurement. The gases and the solid's free atoms are in each method, in Gaussians, with rev-vdW-DF2's vibrations. The atoms condense by their elements' measured enthalpies of sublimation (CRC Handbook, 2000), and a compound forms from its elements in rev-vdW-DF2. It has no spin–orbit coupling, whose lowering of a heavy atom would put deposition further downhill. No rate or simulation uses it. Against the tabulated enthalpies of 12 reductions of gaseous halides and oxides by H₂, the mean absolute error was 0.46 eV (20% of the mean size) in ωB97M-V, 0.55 (23%) in ωB97M(2) and 0.35 (15%) in CCSD(T). So ωB97M-V missed our pass mark (0.5 eV and 15%). On the 26 reactions by which the slabs' methods were checked, the mean absolute error was 0.72 eV (21% of the mean size) in ωB97M-V, 0.85 (25%) in ωB97M(2) and 0.32 (9.4%) in CCSD(T). On the 3 that burn ligands, the mean absolute error was 1.68 eV (2.7% of the mean size) in ωB97M-V, 1.68 (2.7%) in ωB97M(2) and 0.32 (2.1%) in CCSD(T) (on the 1 that gave a value). No scored case had Rh or Ir.", "enthalpy_at_25_°C_eV": {"ωB97M-V": -42.27, "ωB97M(2)": -42.21}}}, "doses": [{"dose": "Ir(acac)3", "sum": "Ir(acac)3(g) → Ir(s) + 6 CO(g) + 6 H2(g) + 9 CH*", "steps": [{"step": "Ir(acac)3(g) → Ir(acac)3*", "rev-vdW-DF2": [-2.22, 0.0, 3.6, 3.5, 3.5], "r²SCAN+rVV10": [-3.06, 0.0, 3.6, 3.5, 3.5], "optB88-vdW": [-2.22, 0.0, 3.6, 3.5, 3.5], "RPBE": [1.53, 1.53, -22.2, -19.4, -17.3]}, {"step": "Ir(acac)3* → Ir(CH3C(O)CC(CH3)O)(acac)2* + H*", "rev-vdW-DF2": [-0.91, 0.5, 9.5, 10.2, 10.7], "r²SCAN+rVV10": [-1.14, 0.5, 9.6, 10.3, 10.8], "optB88-vdW": [-0.9, 0.57, 8.8, 9.6, 10.2], "RPBE": [0.07, 0.55, 9.0, 9.8, 10.4], "bonds_at_the_saddle": "C–H 1.54 Å", "log10_prefactor": 14.6}, {"step": "Ir(CH3C(O)CC(CH3)O)(acac)2* → Ir(acac)2* + CH3C(O)CC(CH3)O*", "rev-vdW-DF2": [-0.49, 0.66, 6.4, 7.6, 8.5], "r²SCAN+rVV10": [-0.49, 0.75, 5.4, 6.8, 7.8], "optB88-vdW": [-0.45, 0.67, 6.3, 7.6, 8.4], "RPBE": [-1.0, 0.49, 8.2, 9.1, 9.8], "bonds_at_the_saddle": "Ir–O 3.27 Å", "log10_prefactor": 13.4}, {"step": "Ir(acac)2* → Ir(CH3C(O)CC(CH3)O)(acac)* + H*", "rev-vdW-DF2": [-0.8, 0.57, 8.1, 8.8, 9.3], "r²SCAN+rVV10": [-0.83, 0.56, 8.3, 8.9, 9.4], "optB88-vdW": [-0.54, 0.87, 5.0, 6.2, 7.1], "RPBE": [-0.56, 1.08, 2.8, 4.4, 5.5], "bonds_at_the_saddle": "C–H 1.50 Å", "log10_prefactor": 13.9}, {"step": "Ir(CH3C(O)CC(CH3)O)(acac)* → Ir(acac)* + CH3C(O)CC(CH3)O*", "rev-vdW-DF2": [0.24, 0.96, 4.0, 5.8, 7.1], "r²SCAN+rVV10": [0.2, 0.96, 4.0, 5.8, 7.1], "optB88-vdW": [0.21, 0.89, 4.7, 6.5, 7.6], "RPBE": [-0.28, 0.7, 6.8, 8.2, 9.1], "bonds_at_the_saddle": "Ir–O 2.69 Å", "log10_prefactor": 14.3}, {"step": "Ir(acac)* → Ir(CH3C(O)CC(CH3)O)* + H*", "rev-vdW-DF2": [-0.18, 0.9, 5.1, 6.5, 7.6], "r²SCAN+rVV10": [-0.25, 0.91, 4.9, 6.4, 7.5], "optB88-vdW": [-0.1, 0.95, 4.4, 6.0, 7.2], "RPBE": [0.08, 1.09, 3.0, 4.9, 6.1], "bonds_at_the_saddle": "C–H 1.50 Å", "log10_prefactor": 14.4}, {"step": "Ir(CH3C(O)CC(CH3)O)* → Ir* + CH3C(O)CC(CH3)O*", "rev-vdW-DF2": [0.32, 0.93, 3.7, 5.5, 6.7], "r²SCAN+rVV10": [0.33, 0.97, 3.3, 5.1, 6.4], "optB88-vdW": [0.27, 0.83, 4.8, 6.3, 7.4], "RPBE": [0.18, 0.78, 5.3, 6.7, 7.8], "bonds_at_the_saddle": "Ir–O 2.68 Å", "log10_prefactor": 13.6}, {"step": "CH3C(O)CC(CH3)O* → CH3C(C)O* + CH3CO*", "times": "3", "rev-vdW-DF2": [-0.19, 0.73, 5.0, 6.3, 7.1], "r²SCAN+rVV10": [-0.17, 0.74, 4.9, 6.2, 7.1], "optB88-vdW": [-0.17, 0.83, 4.0, 5.4, 6.4], "RPBE": [-0.48, 0.88, 3.5, 5.0, 6.0], "bonds_at_the_saddle": "C–C 1.90 Å", "log10_prefactor": 12.7}, {"step": "CH3C(C)O* → CH3CO* + C*", "times": "3", "rev-vdW-DF2": [-0.16, 0.63, 5.1, 6.3, 7.0], "r²SCAN+rVV10": [-0.36, 0.52, 6.3, 7.2, 7.8], "optB88-vdW": [-0.11, 0.71, 4.3, 5.6, 6.5], "RPBE": [0.12, 0.95, 1.7, 3.4, 4.6], "bonds_at_the_saddle": "C–C 1.96 Å", "log10_prefactor": 11.8}, {"step": "CH3CO* → CH2CO* + H*", "times": "6", "rev-vdW-DF2": [0.23, 0.95, 3.2, 4.7, 5.8], "r²SCAN+rVV10": [0.11, 0.88, 3.9, 5.4, 6.4], "optB88-vdW": [0.33, 1.08, 1.8, 3.5, 4.8], "RPBE": [0.49, 1.19, 0.6, 2.6, 4.0], "bonds_at_the_saddle": "C–H 1.48 Å", "log10_prefactor": 13.1}, {"step": "CH2CO* → CHCO* + H*", "times": "6", "rev-vdW-DF2": [-0.23, 0.38, 10.8, 11.3, 11.7], "r²SCAN+rVV10": [-0.17, 0.45, 10.1, 10.7, 11.2], "optB88-vdW": [-0.22, 0.42, 10.3, 10.9, 11.4], "RPBE": [-0.35, 0.26, 12.1, 12.4, 12.6], "bonds_at_the_saddle": "C–H 1.43 Å", "log10_prefactor": 14.7}, {"step": "CHCO* → CO* + CH*", "times": "6", "rev-vdW-DF2": [-1.31, 0.41, 9.4, 10.1, 10.6], "r²SCAN+rVV10": [-1.49, 0.37, 9.9, 10.5, 10.9], "optB88-vdW": [-1.3, 0.44, 9.2, 9.9, 10.4], "RPBE": [-1.37, 0.39, 9.6, 10.3, 10.8], "bonds_at_the_saddle": "C–C 1.66 Å", "log10_prefactor": 13.7}, {"step": "CO* → CO(g)", "times": "6", "rev-vdW-DF2": [2.18, 2.18, -6.5, -2.7, 0.0], "r²SCAN+rVV10": [2.43, 2.43, -9.2, -4.8, -1.8], "optB88-vdW": [2.13, 2.13, -6.0, -2.3, 0.4], "RPBE": [1.8, 1.8, -2.5, 0.7, 2.9], "log10_prefactor": 16.5}, {"step": "C* + H* → CH*", "times": "3", "rev-vdW-DF2": [-0.47, 0.63, 6.5, 7.6, 8.4], "r²SCAN+rVV10": [-0.37, 0.68, 6.0, 7.2, 8.1], "optB88-vdW": [-0.5, 0.66, 6.2, 7.3, 8.2], "RPBE": [-0.54, 0.62, 6.6, 7.7, 8.5], "bonds_at_the_saddle": "C–H 1.53 Å", "log10_prefactor": 13.2}, {"step": "2 H* → H2*", "times": "6", "rev-vdW-DF2": [0.96, 1.01, 4.0, 6.0, 7.3], "r²SCAN+rVV10": [1.18, 1.19, 2.2, 4.4, 6.0], "optB88-vdW": [0.88, 0.95, 4.7, 6.5, 7.8], "RPBE": [0.77, 0.93, 4.9, 6.7, 7.9], "bonds_at_the_saddle": "H–H 0.76 Å", "log10_prefactor": 14.9}, {"step": "H2* → H2(g)", "times": "6", "rev-vdW-DF2": [0.05, 0.05, 11.1, 11.0, 11.0], "r²SCAN+rVV10": [0.06, 0.06, 11.0, 10.9, 10.9], "optB88-vdW": [0.06, 0.06, 11.0, 10.9, 10.9], "RPBE": [-0.02, 0.0, 11.8, 11.6, 11.5], "log10_prefactor": 11.4}, {"step": "Ir* → Ir(s)", "reaction_energy_eV": {"rev-vdW-DF2": -1.83, "r²SCAN+rVV10": -1.93, "optB88-vdW": -1.73, "RPBE": -1.72}}]}, {"dose": "O2", "sum": "45/4 O2(g) + 9 CH* → 9 CO2(g) + 9/2 H2O(g)", "steps": [{"step": "O2(g) → O2*", "times": "45/4", "rev-vdW-DF2": [-1.59, 0.0, 5.2, 5.1, 5.1], "r²SCAN+rVV10": [-1.55, 0.0, 5.2, 5.1, 5.1], "optB88-vdW": [-1.61, 0.0, 5.2, 5.1, 5.1], "RPBE": [-0.87, 0.0, 5.2, 5.1, 5.1]}, {"step": "O2* → 2 O*", "times": "45/4", "rev-vdW-DF2": [-2.37, 0.13, 11.9, 12.1, 12.3], "r²SCAN+rVV10": [-2.57, 0.22, 10.9, 11.3, 11.6], "optB88-vdW": [-2.37, 0.1, 12.2, 12.4, 12.5], "RPBE": [-2.16, 0.13, 11.8, 12.1, 12.2], "bonds_at_the_saddle": "O–O 1.68 Å", "log10_prefactor": 13.2}, {"step": "CH* + O* → HCO*", "times": "9", "rev-vdW-DF2": [0.29, 1.7, -4.9, -1.7, 0.5], "r²SCAN+rVV10": [0.35, 1.84, -6.3, -2.9, -0.5], "optB88-vdW": [0.21, 1.69, -4.7, -1.6, 0.6], "RPBE": [0.12, 1.67, -4.5, -1.4, 0.8], "bonds_at_the_saddle": "C–O 1.88 Å", "log10_prefactor": 13.2}, {"step": "HCO* → CO* + H*", "times": "9", "rev-vdW-DF2": [-1.07, 0.51, 8.8, 9.6, 10.2], "r²SCAN+rVV10": [-1.16, 0.61, 7.7, 8.8, 9.5], "optB88-vdW": [-1.07, 0.5, 8.9, 9.7, 10.3], "RPBE": [-1.24, 0.36, 10.4, 10.9, 11.3], "bonds_at_the_saddle": "C–H 1.18 Å", "log10_prefactor": 14.1}, {"step": "CO* + O* → CO2*", "times": "9", "rev-vdW-DF2": [0.8, 1.28, -0.9, 1.5, 3.2], "r²SCAN+rVV10": [0.99, 1.42, -2.3, 0.4, 2.2], "optB88-vdW": [0.75, 1.3, -1.0, 1.4, 3.0], "RPBE": [0.36, 1.35, -1.5, 1.0, 2.7], "bonds_at_the_saddle": "O–C 1.76 Å", "log10_prefactor": 12.8}, {"step": "CO2* → CO2(g)", "times": "9", "rev-vdW-DF2": [0.17, 0.17, 12.3, 12.5, 12.6], "r²SCAN+rVV10": [0.26, 0.26, 11.4, 11.7, 11.9], "optB88-vdW": [0.22, 0.22, 11.8, 12.0, 12.2], "RPBE": [-0.1, 0.0, 13.0, 13.1, 13.1], "log10_prefactor": 14.0}, {"step": "H* + O* → OH*", "times": "9", "rev-vdW-DF2": [0.26, 1.18, 1.0, 3.1, 4.6], "r²SCAN+rVV10": [0.29, 1.33, -0.6, 1.8, 3.5], "optB88-vdW": [0.25, 1.21, 0.7, 2.9, 4.4], "RPBE": [0.2, 1.17, 1.1, 3.2, 4.7], "bonds_at_the_saddle": "O–H 1.43 Å", "log10_prefactor": 13.5}, {"step": "2 OH* → H2O* + O*", "times": "9/2", "rev-vdW-DF2": [-0.49, 0.0, 13.0, 13.1, 13.1], "r²SCAN+rVV10": [-0.47, 0.0, 13.0, 13.1, 13.1], "optB88-vdW": [-0.48, 0.0, 13.0, 13.1, 13.1], "RPBE": [-0.58, 0.0, 13.0, 13.1, 13.1], "bonds_at_the_saddle": "O–H 1.23 Å, H–O 1.20 Å", "log10_prefactor": 13.1}, {"step": "H2O* → H2O(g)", "times": "9/2", "rev-vdW-DF2": [0.53, 0.53, 10.0, 10.8, 11.3], "r²SCAN+rVV10": [0.7, 0.7, 8.2, 9.3, 10.1], "optB88-vdW": [0.52, 0.52, 10.1, 10.9, 11.4], "RPBE": [0.08, 0.08, 13.0, 13.1, 13.1], "log10_prefactor": 15.5}]}]}, "competing_reactions": {"fastest_steps_of_each_reactant_and_ligand": {"Ir(acac)3*": [{"step": "Ir(acac)3* → Ir(CH3C(O)CC(CH3)O)(acac)2* + H*", "values": "as above"}, {"step": "Ir(acac)3* → Ir(acac)3(g)", "rev-vdW-DF2": [2.22, 2.22, -1.2, 3.0, 5.9], "r²SCAN+rVV10": [3.06, 3.06, -10.1, -4.4, -0.3], "optB88-vdW": [2.22, 2.22, -1.2, 3.0, 5.9], "RPBE": [-1.53, 0.0, 13.0, 13.1, 13.1], "log10_prefactor": 22.5}, {"step": "Ir(acac)3* + O* → Ir(CH3C(O)CC(CH3)O)(acac)2* + OH*", "rev-vdW-DF2": [-0.65, 1.43, -0.5, 2.1, 3.8], "r²SCAN+rVV10": [-0.84, 1.59, -2.2, 0.6, 2.6], "optB88-vdW": [-0.65, 1.37, 0.1, 2.5, 4.2], "RPBE": [0.27, 1.17, 2.3, 4.3, 5.7], "bonds_at_the_saddle": "C–H 1.41 Å, H–O 1.22 Å", "log10_prefactor": 14.6}], "O2*": [{"step": "O2* → 2 O*", "values": "as above"}, {"step": "O2* → O2(g)", "rev-vdW-DF2": [1.59, 1.59, 0.3, 3.2, 5.1], "r²SCAN+rVV10": [1.55, 1.55, 0.8, 3.6, 5.5], "optB88-vdW": [1.61, 1.61, 0.2, 3.0, 5.0], "RPBE": [0.87, 0.87, 8.0, 9.5, 10.5], "log10_prefactor": 17.2}], "NH3*": [{"step": "NH3* → NH3(g)", "rev-vdW-DF2": [1.3, 1.3, 2.8, 4.9, 6.5], "r²SCAN+rVV10": [1.48, 1.48, 0.9, 3.4, 5.2], "optB88-vdW": [1.28, 1.28, 3.1, 5.2, 6.7], "RPBE": [0.74, 0.74, 8.8, 9.9, 10.7], "log10_prefactor": 16.4}, {"step": "NH3* + O* → NH2* + OH*", "rev-vdW-DF2": [0.56, 1.03, 2.9, 4.5, 5.7], "r²SCAN+rVV10": [0.54, 1.13, 1.8, 3.6, 4.9], "optB88-vdW": [0.59, 1.02, 3.0, 4.6, 5.8], "RPBE": [0.64, 0.96, 3.6, 5.1, 6.2], "bonds_at_the_saddle": "N–H 1.41 Å, H–O 1.12 Å", "log10_prefactor": 13.6}, {"step": "NH3* + NH* → 2 NH2*", "rev-vdW-DF2": [0.52, 1.02, 2.5, 4.2, 5.4], "r²SCAN+rVV10": [0.5, 1.08, 2.0, 3.7, 5.0], "optB88-vdW": [0.53, 1.02, 2.5, 4.2, 5.4], "RPBE": [0.59, 1.04, 2.4, 4.1, 5.3], "bonds_at_the_saddle": "N–H 1.23 Å, H–N 1.35 Å", "log10_prefactor": 13.2}, {"step": "NH3* → NH2* + H*", "rev-vdW-DF2": [0.3, 1.32, 0.7, 2.7, 4.2], "r²SCAN+rVV10": [0.25, 1.41, -0.3, 2.0, 3.6], "optB88-vdW": [0.33, 1.33, 0.5, 2.6, 4.1], "RPBE": [0.44, 1.38, 0.0, 2.2, 3.8], "bonds_at_the_saddle": "N–H 1.66 Å", "log10_prefactor": 14.3}], "acac*": [{"step": "acac* → CH3C(O)CC(CH3)O* + H*", "rev-vdW-DF2": [-0.39, 0.5, 9.4, 10.2, 10.7], "r²SCAN+rVV10": [-0.48, 0.52, 9.2, 10.0, 10.5], "optB88-vdW": [-0.36, 0.51, 9.2, 10.0, 10.6], "RPBE": [-0.46, 0.32, 11.2, 11.7, 12.0], "bonds_at_the_saddle": "C–H 1.48 Å", "log10_prefactor": 14.5}, {"step": "acac* → CH3C(CH)O* + CH3CO*", "rev-vdW-DF2": [-0.71, 0.39, 9.1, 9.8, 10.3], "r²SCAN+rVV10": [-0.8, 0.41, 9.0, 9.7, 10.2], "optB88-vdW": [-0.7, 0.37, 9.3, 10.0, 10.4], "RPBE": [-0.94, 0.36, 9.5, 10.1, 10.6], "bonds_at_the_saddle": "C–C 2.10 Å", "log10_prefactor": 13.2}, {"step": "acac* + O* → CH3C(O)CC(CH3)O* + OH*", "rev-vdW-DF2": [-0.13, 0.83, 5.7, 7.0, 8.0], "r²SCAN+rVV10": [-0.19, 0.88, 5.2, 6.6, 7.7], "optB88-vdW": [-0.11, 0.83, 5.6, 7.0, 8.0], "RPBE": [-0.26, 0.64, 7.7, 8.8, 9.5], "bonds_at_the_saddle": "C–H 1.28 Å, H–O 1.40 Å", "log10_prefactor": 14.4}]}, "the_precursor_alone": {"about": "One dose and purge of the precursor on the clean face at 400 °C, in rev-vdW-DF2's simulation.", "gases_given_off_less_taken_up_per_nm2": {"H2(g)": 4.9, "CO(g)": 2.9, "Ir(acac)3(g)": -0.48}, "left_on_each_nm2": {"C*": 4.0, "CH*": 0.16}, "one_of_its_routes": "Ir(acac)3(g) → Ir(s) + 6 CO(g) + 21/2 H2(g) + 9 C*", "steps": [{"step": "Ir(acac)3(g) → Ir(acac)3*", "values": "as above"}, {"step": "Ir(acac)3* → Ir(CH3C(O)CC(CH3)O)(acac)2* + H*", "values": "as above"}, {"step": "Ir(CH3C(O)CC(CH3)O)(acac)2* → Ir(acac)2* + CH3C(O)CC(CH3)O*", "values": "as above"}, {"step": "Ir(acac)2* → Ir(CH3C(O)CC(CH3)O)(acac)* + H*", "values": "as above"}, {"step": "Ir(CH3C(O)CC(CH3)O)(acac)* → Ir(acac)* + CH3C(O)CC(CH3)O*", "values": "as above"}, {"step": "Ir(acac)* → Ir(CH3C(O)CC(CH3)O)* + H*", "values": "as above"}, {"step": "Ir(CH3C(O)CC(CH3)O)* → Ir* + CH3C(O)CC(CH3)O*", "values": "as above"}, {"step": "CH3C(O)CC(CH3)O* → CH3C(C)O* + CH3CO*", "times": "3", "values": "as above"}, {"step": "CH3C(C)O* → CH3CO* + C*", "times": "3", "values": "as above"}, {"step": "CH3CO* → CH2CO* + H*", "times": "6", "values": "as above"}, {"step": "CH2CO* → CHCO* + H*", "times": "6", "values": "as above"}, {"step": "CHCO* → CO* + CH*", "times": "6", "values": "as above"}, {"step": "CO* → CO(g)", "times": "6", "values": "as above"}, {"step": "CH* → C* + H*", "times": "6", "rev-vdW-DF2": [0.47, 1.1, 2.6, 4.5, 5.8], "r²SCAN+rVV10": [0.37, 1.05, 3.2, 4.9, 6.2], "optB88-vdW": [0.5, 1.17, 1.9, 3.9, 5.3], "RPBE": [0.54, 1.17, 1.9, 3.9, 5.3], "bonds_at_the_saddle": "C–H 1.53 Å", "log10_prefactor": 14.2}, {"step": "2 H* → H2*", "times": "21/2", "values": "as above"}, {"step": "H2* → H2(g)", "times": "21/2", "values": "as above"}, {"step": "Ir* → Ir(s)", "values": "as above"}]}, "by_thermodynamics": {"about": "Each reactant's most favourable overall reaction by itself or with the film, whatever its rate, among the calculated solids and this network's gases, by rev-vdW-DF2's free energy at 300 °C.", "Ir(acac)3": {"reaction": "Ir(acac)3(g) → Ir(s) + 27/4 C(s) + 3 CO2(g) + 21/4 CH4(g)", "electronic energy, and free energy at 200, 300 and 400 °C with each gas at 1 bar, in eV": {"rev-vdW-DF2": [-4.68, -9.81, -10.78, -11.72], "r²SCAN+rVV10": [-4.52, -9.65, -10.61, -11.55], "optB88-vdW": [-4.56, -9.69, -10.65, -11.59], "RPBE": [-5.51, -10.64, -11.61, -12.55]}, "agreement": "The functionals agree on the sign at 300 °C, where they differ by up to 1.00 eV, or 9% of its mean size."}, "O2": {"reaction": "Ir(s) + O2(g) → IrO2(s)", "electronic energy, and free energy at 200, 300 and 400 °C with each gas at 1 bar, in eV": {"rev-vdW-DF2": [-2.81, -1.81, -1.61, -1.41], "r²SCAN+rVV10": [-2.98, -1.98, -1.78, -1.58], "optB88-vdW": [-3.06, -2.06, -1.87, -1.67], "RPBE": [-1.8, -0.8, -0.61, -0.41]}, "agreement": "The functionals agree on the sign at 300 °C, where they differ by up to 1.26 eV, or 86% of its mean size."}, "NH3": {"reaction": "NH3(g) → 3/2 H2(g) + 1/2 N2(g)", "electronic energy, and free energy at 200, 300 and 400 °C with each gas at 1 bar, in eV": {"rev-vdW-DF2": [0.84, -0.01, -0.12, -0.24], "r²SCAN+rVV10": [0.99, 0.14, 0.03, -0.09], "optB88-vdW": [0.77, -0.08, -0.19, -0.31], "RPBE": [0.8, -0.05, -0.16, -0.28]}, "agreement": "The functionals disagree on the sign at 300 °C, where they differ by up to 0.22 eV, or 176% of its mean size."}}, "decomposition_in_the_gas": {"method": "Single points in Gaussian bases in our DFT code, on PBE0-D3(BJ) structures, for the single steps that a search with the learned potential OrbMol-v2 found likeliest. Saddles have transition-state theory's rates, and bonds that break without one a ceiling, from rejoining at every collision. The rates are for 10 Pa of the vapour in 100 Pa of N2, and are forward ones alone, so less is lost where the products rejoin. Surfaces, chains and routes of several steps aren't counted, and can be far faster. Against 5 measured rates of silanes' and aluminium alkyls' eliminations at high pressure, the rates were off by a mean factor of 18.1 in ωB97M-V, 19.8 in PBE0-D3(BJ) and 86.0 in r²SCAN-D4. As free-energy barriers, in ωB97M-V, 8 differences between them of over 0.2 eV (0.68 on average) were 29% off, and 100% had the right sign. So ωB97M-V missed our pass mark (tenfold, with differences under 50% off and 85% right in sign). No transition metal's rate was checked, nor the slowing at low pressure. These rates aren't in the simulation.", "Ir(acac)3": {"fastest_at_400_°C": "Ir(acac)3 → Ir(acac)2 + acac", "log10 of a ceiling on the calculated channels' forward rate per second at 200, 300 and 400 °C": {"ωB97M-V": [-12.3, -6.2, -2.0], "PBE0-D3(BJ)": [-11.5, -5.6, -1.4], "r²SCAN-D4": [-12.6, -6.5, -2.2], "ωB97M(2)": [-14.3, -7.9, -3.4]}}, "O2": {"fastest_at_400_°C": "O2 → 2 O", "log10 of a ceiling on the calculated channels' forward rate per second at 200, 300 and 400 °C": {"ωB97M-V": [-48.3, -38.7, -32.0], "PBE0-D3(BJ)": [-49.1, -39.4, -32.5], "r²SCAN-D4": [-51.4, -41.2, -34.1], "ωB97M(2)": [-47.9, -38.4, -31.7], "CCSD(T)": [-45.8, -36.6, -30.2]}}, "NH3": {"fastest_at_400_°C": "NH3 → NH2 + H", "log10 of a ceiling on the calculated channels' forward rate per second at 200, 300 and 400 °C": {"ωB97M-V": [-38.2, -29.6, -23.6], "PBE0-D3(BJ)": [-36.8, -28.6, -22.7], "r²SCAN-D4": [-36.3, -28.1, -22.3], "ωB97M(2)": [-38.4, -29.8, -23.8], "CCSD(T)": [-37.9, -29.4, -23.5]}}}}, "simulated_growth": {"about": "Simulated every 25 °C. Growth is the metal's atoms a nm² in the last cycle, and counts from 0.15. It's unlimited, as in chemical vapour deposition, if it's over 30 or if a dose of the precursor by itself still deposits over a quarter as much after 200 to 1,900 s of it, on the shared steps, which lack any traps or routes that this cycle's add. That deposit may then still be changing, by tenfold or more. What one reactant deposits otherwise is named at about that share, and etching is a net loss of the metal. Such rates assume an endless supply of gas. Self-limited growth needn't be saturated, since the cycle may clear the residues that stop a reactant by itself. A window is where growth is self-limited, the metal's share of the deposit is within 9 at.% of the film's, the precursor doesn't go on depositing with its residues, and no foreign solid is named. One is named only if it's favoured at the end of every dose (in unlimited growth, of the precursor's), among the elements and the incomplete set of compounds, nearly all binary, that were calculated. The face also has to hold over one atom a nm² of each of its foreign elements, even if only in whole ligands, so a solid may be favoured within a window too. Of several, the one that gains most for each of its atoms is named, though another may be more stable. All four functionals put every checked deposition from a halide, a carbonyl or RuO4 too far uphill, by about half of its enthalpy's mean size, so a lack of growth, or etching, may be false even where they agree.", "doubt": "The precursor's carbon has no sink in the model's main runs, so any that stays shuts the face, and limits the growth by assumption. A lack of deposition by the precursor alone, or a window's upper end, is therefore no sign that it's stable. In the other limit, if its carbon can also become graphite with no barrier, which may be too easy, the precursor alone first goes on depositing at 225 °C in rev-vdW-DF2. Only bare C atoms and chains become graphite, so any other fragments can jam the face, and delay that by over 100 K. IrO2 or IrO3 leaves as fast as its vapour pressure in the model allows at 325 to 650 °C in rev-vdW-DF2; 500 to 650 °C in r²SCAN+rVV10; 325 to 650 °C in optB88-vdW. That rate is an upper bound, and the pressure can be several powers of ten off, so any etching, onset or end of growth there is unsure. Up to 400 °C the film is etched as IrO3 in only some functionals (375 to 400 °C in rev-vdW-DF2; 400 °C in optB88-vdW; 50 to 400 °C in RPBE), so that may be their error. At 50 °C that gas's vapour pressure is about 1e-21 Pa in rev-vdW-DF2, 1e-30 Pa in r²SCAN+rVV10, 1e-22 Pa in optB88-vdW and 1e2 Pa in RPBE. Whether rev-vdW-DF2 has a window rests on which adsorbates are assumed to crowd each other.", "rev-vdW-DF2": {"outcomes": {"50 to 125 °C": "no growth of Ir, with solid C favoured", "150 °C": "self-limited growth, with solid C favoured", "175 to 325 °C": "self-limited growth", "350 °C": "no growth of Ir", "375 to 650 °C": "etching"}, "°C": [100, 150, 200, 250, 300, 350, 400], "Ir in a cycle": [0, 0.54, 0.93, 0.77, 0.68, 0.093, -6.2], "Ir from the precursor alone, with no sink for its carbon": [0, 0, 0, 0, 0, 0, 0], "Ir from the precursor alone, if its residues can form solids, and its carbon graphite, with no barrier": [0, 0, 0.04, 0.46, 3.3, 21, 100], "C left in broken ligands by its first dose": [14, 13, 11, 7.3, 5.6, 4.8, 4.3], "at_125_°C_where_the_cycles_give_no_growth": {"left_on_each_nm2": {"O*": 7.5, "CH3C(O)O*": 5.5, "N*": 1.3, "CN*": 0.21}, "most_limiting_step": "CH3C(O)O* → CH2C(O)O* + H*, in the dose and purge of NH3. Its barrier on the bare face is 1.30 eV. Made ten times faster both ways, it raises the growth a few cycles later from 0.074 to 0.56, the most of 41 tried that pile up no residue. Over the last 20 of 200 more cycles the mean growth is 0.56 with that haste, and 0.067 without."}}, "r²SCAN+rVV10": {"outcomes": {"50 to 100 °C": "no growth of Ir, with solid C favoured", "125 to 175 °C": "self-limited growth, with solid C favoured", "200 to 525 °C": "self-limited growth", "550 °C": "no growth of Ir", "575 to 650 °C": "etching"}, "°C": [100, 150, 200, 250, 300, 350, 400], "Ir in a cycle": [0.0081, 0.55, 0.77, 0.63, 0.74, 0.95, 0.87], "Ir from the precursor alone, with no sink for its carbon": [0, 0, 0, 0, 0, 0, 0], "Ir from the precursor alone, if its residues can form solids, and its carbon graphite, with no barrier": [0, 0, 0.011, 0.15, 1.3, 10, 66], "C left in broken ligands by its first dose": [14, 14, 11, 8.3, 7.1, 7.4, 6.6], "at_100_°C_where_the_cycles_give_no_growth": {"left_on_each_nm2": {"N*": 6.8, "CH3C(O)O*": 5.8, "NH*": 0.89, "O*": 0.69}, "most_limiting_step": "CH3C(O)O* → CH2C(O)O* + H*, in the dose and purge of NH3. Its barrier on the bare face is 1.21 eV. Made ten times faster both ways, it raises the growth a few cycles later from 0.0081 to 0.046, the most of 33 tried that pile up no residue. Over the last 20 of 200 more cycles the mean growth is 0.057 with that haste, and 0.0081 without."}}, "optB88-vdW": {"outcomes": {"50 to 125 °C": "no growth of Ir, with solid C favoured", "150 °C": "no growth of Ir, with solid IrO2 favoured", "175 to 200 °C": "self-limited growth, with solid C favoured", "225 to 350 °C": "self-limited growth", "375 °C": "no growth of Ir", "400 to 650 °C": "etching"}, "°C": [100, 150, 200, 250, 300, 350, 400], "Ir in a cycle": [0, 0.025, 0.63, 0.82, 0.74, 0.46, -1.5], "Ir from the precursor alone, with no sink for its carbon": [0, 0, 0, 0, 0, 0, 0], "Ir from the precursor alone, if its residues can form solids, and its carbon graphite, with no barrier": [0, 0, 0.055, 0.58, 4.2, 26, 120], "C left in broken ligands by its first dose": [14, 13, 12, 9.1, 7.1, 5.4, 4.2], "at_150_°C_where_the_cycles_give_no_growth": {"left_on_each_nm2": {"O*": 9.9, "CH3C(O)O*": 6.2, "IrO3*": 0.17}, "most_limiting_step": "CH3C(O)O* → CH2C(O)O* + H*, in the dose and purge of NH3. Its barrier on the bare face is 1.42 eV. Made ten times faster both ways, it raises the growth a few cycles later from 0.025 to 0.31, the most of 41 tried that pile up no residue. Over the last 20 of 200 more cycles the mean growth is 0.31 with that haste, and 0.024 without."}}, "RPBE": {"outcomes": {"50 to 650 °C": "etching"}, "°C": [100, 150, 200, 250, 300, 350, 400], "Ir in a cycle": [-39, -190, -310, -1100, -4100, -12000, -41000], "Ir from the precursor alone, with no sink for its carbon": [0, 0, 0, 0, 0, 0, 0], "Ir from the precursor alone, if its residues can form solids, and its carbon graphite, with no barrier": [0, 0, 0, 0, 0, 0, 0], "still_changing_in_the_last_cycle": "150 to 200 °C", "C left in broken ligands by its first dose": [0, 0, 0, 0, 0, 0, 0]}, "rev-vdW-DF2, if every adsorbate crowds every other": {"50 to 225 °C": "no growth of Ir, with solid C favoured", "250 to 325 °C": "no growth of Ir", "350 to 650 °C": "etching"}}, "one_simulated_cycle": {"about": "Cycle 5 of rev-vdW-DF2's simulation at 250 °C, on each nm². Only the largest amounts are given.", "doses": [{"dose": "Ir(acac)3", "gases_given_off_less_taken_up": {"H2(g)": 4.8, "CO(g)": 4.4, "Ir(acac)3(g)": -0.77, "HCN(g)": 0.55}, "left_after_its_purge": {"CH*": 5.9, "N*": 5.6, "C*": 0.55, "CO*": 0.14, "CN*": 0.079, "CCO*": 0.051}}, {"dose": "O2", "gases_given_off_less_taken_up": {"O2(g)": -14, "CO2(g)": 6.2, "H2O(g)": 3.0, "N2(g)": 1.8, "NO(g)": 1.4, "H2(g)": 0.064, "HCN(g)": 0.0072}, "left_after_its_purge": {"O*": 11, "CN*": 0.72}}, {"dose": "NH3", "gases_given_off_less_taken_up": {"H2O(g)": 10, "NH3(g)": -7.3, "H2(g)": 0.49, "N2(g)": 0.47, "NO(g)": 0.43, "HCN(g)": 0.38, "O2(g)": 0.025}, "left_after_its_purge": {"N*": 5.9, "CN*": 0.34}}]}, "simulated_window_up_to_400_°C": {"rev-vdW-DF2": "175 to 325 °C", "r²SCAN+rVV10": "200 to 400 °C", "optB88-vdW": "225 to 350 °C", "RPBE": "none", "agreement": "The functionals disagree on whether there is one.", "rev-vdW-DF2, if every adsorbate crowds every other": "none", "rev-vdW-DF2, if the steps whose tops weren't found have no barrier": "175 to 325 °C", "what the precursor's own deposition leaves of each window if its carbon can also become graphite with no barrier": {"rev-vdW-DF2": "175 to 225 °C", "r²SCAN+rVV10": "200 to 250 °C", "optB88-vdW": "225 °C"}, "caveat": "Within rev-vdW-DF2's window, a long dose of the precursor by itself favours solid C. It might go on decomposing on that solid, which the model can't show, so a real window may end far lower.", "solids_within_a_cycle": "At 250 °C rev-vdW-DF2 favours solid C after Ir(acac)3, by 0.85 eV an atom; and IrO2 after O2, by 0.46 eV an atom. The model keeps such atoms on top, for another dose to remove, so a real film may be less pure, or that solid.", "self-limited growth, without the window's other conditions": {"rev-vdW-DF2": "150 to 325 °C", "r²SCAN+rVV10": "125 to 400 °C", "optB88-vdW": "175 to 350 °C", "RPBE": "none"}}}